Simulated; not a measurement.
{"material": "Mo₀.₇₅W₀.₂₅S₂ on HfSe₂", "family": "stacked monolayers of transition-metal dichalcogenides", "design": {"first": "HfSe2", "second": "Mo0.75W0.25S2"}, "what": "The band offsets of one monolayer on another. The barrier for an electron is the second sheet's conduction edge less the first's, and for a hole the first's valence edge less the second's. Where a sheet's two faces are of different elements, the one named last faces the other sheet. A polar sheet's free structure may be given either way up. No sheet's stability was tested. Structures are Cartesian, in Å.", "method": "Each free sheet is relaxed in r²SCAN+rVV10 within its structure type, after a rough relaxation in PBEsol. Its band edges against the vacuum are HSE06's, with r²SCAN's shift by spin–orbit coupling. A slightly strained common cell, relaxed in r²SCAN+rVV10, adds the dipole that joining makes. It stands for a twisted or incommensurate stack, on which the spacing and binding depend. The sheets' mixing of states and screening of each other are left out, as are excitons, and an alloy is one ordered cell. All is in VASP, without spin polarisation.", "check_against_measurements": {"summary": "Five measured barriers for electrons, all between dichalcogenides of Mo, W or Pt, were missed by 0.07 eV on average, and the difference between two that share a sheet by 0.13 eV, against 0.29 for predicting no change. Three are differences of excitons' energies that neglect their binding, so are probably too small (Baranowski 2017, Catanzaro 2023, Zhao 2024), one is converted from a valence offset (Li 2021, with Goryca 2019's gaps), and the only one from tunnelling spectra was missed by 0.26 eV (Zhang 2025). No polar sheet, no sheet of Zr, Hf or Pd, and no gap or binding energy was checked.", "properties": {"barrier for electrons": {"bar": "missed, with only five measured junctions and four independent changes, where it asks for six of each (their error in a change was 0.13 eV, against 0.29 for predicting none)", "least_change_taken_as_resolved": "0.3 eV"}}, "failed": {"barrier for holes": "an error in a change of 1.12 eV, against a bar of 0.35 and 1.07 for predicting no change, mostly through three doubtful measurements among nine"}}, "caution": "Some of these results are doubtful; see the notes after them.", "first": {"name": "HfSe2", "formula": "HfSe2", "structure_type": "octahedra, like CdI₂", "edges_against_the_facing_vacuum_eV": {"r2SCAN": {"valence": -5.887, "conduction": -4.928}, "HSE06": {"valence": -6.115, "conduction": -4.794}, "HSE06_with_spin_orbit_shift": {"valence": -5.924, "conduction": -4.792}}, "edges_in_this_cell's_zone": ["Γ", "M"], "gap_eV": 1.132, "least_direct_gap_eV": 2.052, "vacuum_rise_from_far_to_facing_side_eV": -0.0, "before_relaxing": {"symbols": ["Se", "Hf", "Se"], "cell": [[3.861, 0.0, 0.0], [-1.9305, 3.343724, 0.0], [0.0, 0.0, 17.046895]], "positions": [[-0.0, 2.229149, 7.0], [0.0, 0.0, 8.523448], [1.9305, 1.114575, 10.046895]]}, "relaxed": {"symbols": ["Se", "Hf", "Se"], "cell": [[3.752469, 0.0, 0.0], [-1.876235, 3.249734, 0.0], [0.0, 0.0, 17.114778]], "positions": [[-0.0, 2.166489, 7.0], [-0.0, 0.0, 8.557389], [1.876235, 1.083245, 10.114778]]}}, "second": {"name": "Mo0.75W0.25S2", "formula": "Mo3WS8", "structure_type": "trigonal prisms, with the metals ordered in a 2×2 cell", "edges_against_the_facing_vacuum_eV": {"r2SCAN": {"valence": -6.063, "conduction": -4.268}, "HSE06": {"valence": -6.303, "conduction": -4.122}, "HSE06_with_spin_orbit_shift": {"valence": -6.196, "conduction": -4.132}}, "edges_in_this_cell's_zone": ["K", "K"], "gap_eV": 2.064, "least_direct_gap_eV": 2.064, "vacuum_rise_from_far_to_facing_side_eV": 0.0, "before_relaxing": {"symbols": ["S", "Mo", "S", "S", "Mo", "S", "S", "Mo", "S", "S", "W", "S"], "cell": [[6.3142, 0.0, 0.0], [-3.1571, 5.468258, 0.0], [0.0, 0.0, 17.153204]], "positions": [[-0.0, 1.822753, 7.0], [0.0, 0.0, 8.576602], [-0.0, 1.822753, 10.153204], [-1.57855, 4.556881, 7.0], [-1.57855, 2.734129, 8.576602], [-1.57855, 4.556881, 10.153204], [3.1571, 1.822753, 7.0], [3.1571, 0.0, 8.576602], [3.1571, 1.822753, 10.153204], [1.57855, 4.556881, 7.0], [1.57855, 2.734129, 8.576602], [1.57855, 4.556881, 10.153204]]}, "relaxed": {"symbols": ["S", "Mo", "S", "S", "Mo", "S", "S", "Mo", "S", "S", "W", "S"], "cell": [[6.349669, 0.0, 0.0], [-3.174834, 5.498974, 0.0], [0.0, 0.0, 17.115936]], "positions": [[0.002438, 1.834399, 7.001207], [-3.170105, 5.496244, 8.557968], [0.002438, 1.834399, 10.114729], [-1.587417, 4.582479, 7.0], [-1.587417, 2.754948, 8.557968], [-1.587417, 4.582479, 10.115936], [3.172396, 1.834399, 7.001207], [-0.00473, 5.496244, 8.557968], [3.172396, 1.834399, 10.114729], [1.587417, 4.579663, 7.001207], [1.587417, 2.749487, 8.557968], [1.587417, 4.579663, 10.114729]]}}, "alignment": "type I, with both carriers lowest in HfSe₂", "barriers_from_first_into_second_eV": {"electron": 0.665, "hole": 0.267}, "stack": {"principal_strains": [[0.0136, 0.0136], [-0.0131, -0.0131]], "spacing_A": 3.43, "rigid_binding_meV_per_A2": 15.6, "rise_of_second_sheet_by_the_dipole_eV": 0.005, "before_relaxing": {"symbols": ["Se", "Hf", "Se", "Se", "Hf", "Se", "Se", "Hf", "Se", "Se", "Hf", "Se", "Se", "Hf", "Se", "Se", "Hf", "Se", "Se", "Hf", "Se", "Se", "Hf", "Se", "Se", "Hf", "Se", "Se", "Hf", "Se", "Se", "Hf", "Se", "Se", "Hf", "Se", "Se", "Hf", "Se", "Se", "Hf", "Se", "Se", "Hf", "Se", "Se", "Hf", "Se", "Se", "Hf", "Se", "Se", "Hf", "Se", "Se", "Hf", "Se", "S", "Mo", "S", "S", "Mo", "S", "S", "Mo", "S", "S", "W", "S", "S", "Mo", "S", "S", "Mo", "S", "S", "Mo", "S", "S", "W", "S", "S", "Mo", "S", "S", "Mo", "S", "S", "Mo", "S", "S", "W", "S", "S", "Mo", "S", "S", "Mo", "S", "S", "Mo", "S", "S", "W", "S", "S", "Mo", "S", "S", "Mo", "S", "S", "Mo", "S", "S", "W", "S", "S", "Mo", "S", "S", "Mo", "S", "S", "Mo", "S", "S", "W", "S", "S", "Mo", "S", "S", "Mo", "S", "S", "Mo", "S", "S", "W", "S"], "cell": [[16.57962, 0.0, 0.0], [8.289811, 14.35837, 0.0], [0.0, 0.0, 23.569714]], "positions": [[14.834398, 4.03042, 7.0], [17.015926, 3.778518, 8.557389], [16.143315, 5.793729, 10.114778], [11.343951, 2.519013, 7.0], [13.52548, 2.267111, 8.557389], [12.652868, 4.282322, 10.114778], [7.853505, 1.007605, 7.0], [10.035033, 0.755704, 8.557389], [9.162422, 2.770914, 10.114778], [18.76115, 9.320346, 7.0], [20.942679, 9.068444, 8.557389], [20.070067, 11.083655, 10.114778], [15.270704, 7.808938, 7.0], [17.452232, 7.557037, 8.557389], [16.579621, 9.572247, 10.114778], [11.780257, 6.297531, 7.0], [13.961786, 6.045629, 8.557389], [13.089174, 8.06084, 10.114778], [8.289811, 4.786124, 7.0], [10.471339, 4.534222, 8.557389], [9.598728, 6.549433, 10.114778], [4.799364, 3.274716, 7.0], [6.980893, 3.022815, 8.557389], [6.108281, 5.038025, 10.114778], [1.308918, 1.763309, 7.0], [3.490446, 1.511407, 8.557389], [2.617835, 3.526618, 10.114778], [14.398092, 0.251902, 7.0], [0.0, 0.0, 8.557389], [15.707009, 2.015211, 10.114778], [19.197456, 13.098864, 7.0], [21.378985, 12.846963, 8.557389], [12.216562, 0.503803, 10.114778], [15.70701, 11.587457, 7.0], [17.888538, 11.335555, 8.557389], [17.015927, 13.350766, 10.114778], [12.216563, 10.076049, 7.0], [14.398092, 9.824148, 8.557389], [13.52548, 11.839358, 10.114778], [8.726117, 8.564642, 7.0], [10.907645, 8.312741, 8.557389], [10.035034, 10.327951, 10.114778], [5.23567, 7.053235, 7.0], [7.417199, 6.801333, 8.557389], [6.544587, 8.816544, 10.114778], [18.324844, 5.541827, 7.0], [3.926752, 5.289926, 8.557389], [19.633761, 7.305136, 10.114778], [12.652869, 13.854568, 7.0], [14.834398, 13.602666, 8.557389], [5.671975, 1.259507, 10.114778], [9.162423, 12.34316, 7.0], [11.343951, 12.091259, 8.557389], [10.47134, 14.106469, 10.114778], [22.251597, 10.831753, 7.0], [7.853505, 10.579852, 8.557389], [23.560514, 12.595062, 10.114778], [19.847539, 8.716124, 16.568507], [5.043507, 4.276465, 15.011746], [19.847539, 8.716124, 13.454985], [3.862776, 5.639855, 16.569714], [4.453141, 7.344092, 15.011746], [3.862776, 5.639855, 13.453778], [16.89144, 9.740146, 16.568507], [18.671302, 5.299007, 15.011746], [16.89144, 9.740146, 13.454985], [17.48266, 6.668078, 16.568507], [18.07388, 8.374783, 15.011746], [17.48266, 6.668078, 13.454985], [13.926246, 10.767319, 16.568507], [15.701834, 6.327661, 15.011746], [13.926246, 10.767319, 13.454985], [14.521104, 7.69105, 16.569714], [15.111469, 9.395288, 15.011746], [14.521104, 7.69105, 13.453778], [10.970147, 11.791342, 16.568507], [12.750009, 7.350203, 15.011746], [10.970147, 11.791342, 13.454985], [11.561367, 8.719274, 16.568507], [12.152587, 10.425978, 15.011746], [11.561367, 8.719274, 13.454985], [15.110505, 4.613732, 16.568507], [16.886092, 0.174073, 15.011746], [15.110505, 4.613732, 13.454985], [15.705362, 1.537463, 16.569714], [16.295727, 3.241701, 15.011746], [15.705362, 1.537463, 13.453778], [12.154406, 5.637755, 16.568507], [13.934267, 1.196616, 15.011746], [12.154406, 5.637755, 13.454985], [12.745626, 2.565687, 16.568507], [13.336845, 4.272391, 15.011746], [12.745626, 2.565687, 13.454985], [9.189212, 6.664928, 16.568507], [10.964799, 2.225269, 15.011746], [9.189212, 6.664928, 13.454985], [9.784069, 3.588659, 16.569714], [10.374434, 5.292897, 15.011746], [9.784069, 3.588659, 13.453778], [6.233113, 7.68895, 16.568507], [8.012974, 3.247811, 15.011746], [6.233113, 7.68895, 13.454985], [6.824333, 4.616883, 16.568507], [7.415552, 6.323587, 15.011746], [6.824333, 4.616883, 13.454985], [10.37347, 0.511341, 16.568507], [20.438869, 10.430052, 15.011746], [10.37347, 0.511341, 13.454985], [19.258138, 11.793442, 16.569714], [19.848504, 13.49768, 15.011746], [19.258138, 11.793442, 13.453778], [7.417371, 1.535363, 16.568507], [17.487044, 11.452594, 15.011746], [7.417371, 1.535363, 13.454985], [16.298402, 12.821665, 16.568507], [8.599811, 0.17, 15.011746], [16.298402, 12.821665, 13.454985], [4.452177, 2.562536, 16.568507], [14.517576, 12.481248, 15.011746], [4.452177, 2.562536, 13.454985], [13.336845, 13.844637, 16.569714], [5.6374, 1.190505, 15.011746], [13.336845, 13.844637, 13.453778], [18.075699, 3.586559, 16.568507], [11.565751, 13.50379, 15.011746], [18.075699, 3.586559, 13.454985], [2.087298, 0.514491, 16.568507], [2.678518, 2.221196, 15.011746], [2.087298, 0.514491, 13.454985], [8.004953, 12.818515, 16.568507], [9.780541, 8.378856, 15.011746], [8.004953, 12.818515, 13.454985], [8.599811, 9.742246, 16.569714], [9.190176, 11.446484, 15.011746], [8.599811, 9.742246, 13.453778], [21.628475, 13.842538, 16.568507], [6.828716, 9.401398, 15.011746], [21.628475, 13.842538, 13.454985], [22.219695, 10.77047, 16.568507], [22.810915, 12.477174, 15.011746], [22.219695, 10.77047, 13.454985]]}, "relaxed": {"symbols": ["Se", "Hf", "Se", "Se", "Hf", "Se", "Se", "Hf", "Se", "Se", "Hf", "Se", "Se", "Hf", "Se", "Se", "Hf", "Se", "Se", "Hf", "Se", "Se", "Hf", "Se", "Se", "Hf", "Se", "Se", "Hf", "Se", "Se", "Hf", "Se", "Se", "Hf", "Se", "Se", "Hf", "Se", "Se", "Hf", "Se", "Se", "Hf", "Se", "Se", "Hf", "Se", "Se", "Hf", "Se", "Se", "Hf", "Se", "Se", "Hf", "Se", "S", "Mo", "S", "S", "Mo", "S", "S", "Mo", "S", "S", "W", "S", "S", "Mo", "S", "S", "Mo", "S", "S", "Mo", "S", "S", "W", "S", "S", "Mo", "S", "S", "Mo", "S", "S", "Mo", "S", "S", "W", "S", "S", "Mo", "S", "S", "Mo", "S", "S", "Mo", "S", "S", "W", "S", "S", "Mo", "S", "S", "Mo", "S", "S", "Mo", "S", "S", "W", "S", "S", "Mo", "S", "S", "Mo", "S", "S", "Mo", "S", "S", "W", "S", "S", "Mo", "S", "S", "Mo", "S", "S", "Mo", "S", "S", "W", "S"], "cell": [[16.57962, 0.0, 0.0], [8.289811, 14.35837, 0.0], [0.0, 0.0, 23.651202]], "positions": [[14.834032, 4.031919, 7.001033], [17.015598, 3.779211, 8.538294], [16.142842, 5.794814, 10.077133], [11.344186, 2.51913, 7.000988], [13.524854, 2.26688, 8.537881], [12.653811, 4.281328, 10.077703], [7.852522, 1.007722, 7.000952], [10.035342, 0.755824, 8.537262], [9.159827, 2.768506, 10.073499], [18.762247, 9.320227, 7.001673], [20.943116, 9.068432, 8.538706], [20.072737, 11.080186, 10.074743], [15.2698, 7.80801, 7.001305], [17.45277, 7.556533, 8.537848], [16.576889, 9.570957, 10.06588], [11.78153, 6.297232, 7.001194], [13.961808, 6.04549, 8.53927], [13.088434, 8.060705, 10.077182], [8.289685, 4.785767, 7.0], [10.471986, 4.534232, 8.538099], [9.601643, 6.548019, 10.06632], [4.799395, 3.273961, 7.001023], [6.981077, 3.022212, 8.538461], [6.104679, 5.040111, 10.07128], [1.309531, 1.763504, 7.001972], [3.49103, 1.511763, 8.53871], [2.621177, 3.52569, 10.075221], [14.39775, 0.251529, 7.001486], [0.000238, -0.000494, 8.538777], [15.707198, 2.01875, 10.06738], [19.198266, 13.098835, 7.000893], [21.378945, 12.846803, 8.53825], [12.216066, 0.504719, 10.077335], [15.706881, 11.588239, 7.002018], [17.888812, 11.336058, 8.538715], [17.019593, 13.353092, 10.072207], [12.216109, 10.076083, 7.000641], [14.397572, 9.823537, 8.538189], [13.524974, 11.842554, 10.074955], [8.725951, 8.565322, 7.001466], [10.907837, 8.313461, 8.537922], [10.036011, 10.327993, 10.077758], [5.235856, 7.053959, 7.001104], [7.416657, 6.801267, 8.538347], [6.546253, 8.819876, 10.076034], [18.324439, 5.541223, 7.000673], [3.926375, 5.289799, 8.537198], [19.63297, 7.303543, 10.076951], [12.654325, 13.854883, 7.000798], [14.833908, 13.603085, 8.539018], [5.671984, 1.2594, 10.079242], [9.161866, 12.342786, 7.001187], [11.344318, 12.091094, 8.537166], [10.471701, 14.102217, 10.070318], [22.251124, 10.831155, 7.000753], [7.853492, 10.579794, 8.538489], [23.556578, 12.594444, 10.074267], [19.850134, 8.716509, 16.647173], [5.044056, 4.275607, 15.074787], [19.849061, 8.719874, 13.503273], [3.861857, 5.640088, 16.645772], [4.452475, 7.344441, 15.074512], [3.863497, 5.638671, 13.49846], [16.891345, 9.740254, 16.651202], [18.670318, 5.299229, 15.074146], [16.892748, 9.742348, 13.51581], [17.482276, 6.665738, 16.647743], [18.075714, 8.374356, 15.078462], [17.484043, 6.668726, 13.502253], [13.926845, 10.767334, 16.64665], [15.702972, 6.326339, 15.074144], [13.92974, 10.763323, 13.506546], [14.521004, 7.69011, 16.647936], [15.112515, 9.394473, 15.078778], [14.525166, 7.689403, 13.500608], [10.968598, 11.7926, 16.645629], [12.750044, 7.351337, 15.073745], [10.971032, 11.794226, 13.501003], [11.561504, 8.717853, 16.646563], [12.152359, 10.42589, 15.074295], [11.559261, 8.718153, 13.501757], [15.110103, 4.614357, 16.645385], [0.307776, 0.173583, 15.080359], [15.110253, 4.611087, 13.500749], [15.704662, 1.537011, 16.6509], [16.294612, 3.242259, 15.078185], [15.70544, 1.534551, 13.51379], [12.154081, 5.639604, 16.644538], [13.93279, 1.195543, 15.077416], [12.151976, 5.642551, 13.500643], [12.745645, 2.564835, 16.647512], [13.335659, 4.272034, 15.072655], [12.745214, 2.563087, 13.501028], [9.190319, 6.665249, 16.650549], [10.965894, 2.224739, 15.07482], [9.187716, 6.666879, 13.515247], [9.784862, 3.588277, 16.647967], [10.374876, 5.294753, 15.078269], [9.786539, 3.592574, 13.506546], [6.230518, 7.690866, 16.64801], [8.014032, 3.246477, 15.0771], [6.231245, 7.685484, 13.505641], [6.822802, 4.614167, 16.648322], [7.414162, 6.32252, 15.080134], [6.828376, 4.613015, 13.509827], [10.374486, 0.512251, 16.646613], [20.439401, 10.431053, 15.074763], [10.373431, 0.511363, 13.500622], [19.258279, 11.794484, 16.648123], [19.848768, 13.499518, 15.074836], [19.255626, 11.796587, 13.505777], [7.416378, 1.535303, 16.646304], [17.485843, 11.453352, 15.080077], [7.417796, 1.535689, 13.500033], [16.296257, 12.821653, 16.646618], [8.599419, 0.169706, 15.073522], [16.293661, 12.817227, 13.508249], [4.454667, 2.56254, 16.647565], [14.515749, 12.480049, 15.076028], [4.45319, 2.564149, 13.500269], [13.336187, 13.844774, 16.648157], [5.637625, 1.191243, 15.073404], [13.336193, 13.845405, 13.498938], [18.074383, 3.588758, 16.646911], [11.565261, 13.504622, 15.075354], [18.070451, 3.587418, 13.506512], [2.08754, 0.514329, 16.649042], [2.679012, 2.223643, 15.077232], [2.086346, 0.517622, 13.510869], [8.005622, 12.81762, 16.646239], [9.780172, 8.379575, 15.077636], [8.011185, 12.81969, 13.505833], [8.599469, 9.742002, 16.648986], [9.191129, 11.446163, 15.074652], [8.596958, 9.740872, 13.500977], [21.627253, 13.842421, 16.647532], [6.827422, 9.400453, 15.074487], [21.630959, 13.842505, 13.502512], [22.219194, 10.769181, 16.64488], [22.811708, 12.476925, 15.073655], [22.21944, 10.769372, 13.498106]]}}, "notes_on_the_results": {"warnings": ["One barrier is too near zero for this method to settle the type of alignment."]}, "run_times": ["r²SCAN+rVV10 relaxation of a free sheet in VASP, on 9×9 k-points (3 atoms): 416 s on 16 vCPUs (AMD EPYC).", "r²SCAN and HSE06 bands of a free sheet in VASP, on 12×12 k-points (3 atoms): 106 s on 16 vCPUs (Intel Xeon).", "r²SCAN bands of a free sheet with spin–orbit coupling in VASP, on 24×24 k-points (3 atoms): 241 s on 16 vCPUs (AMD EPYC).", "r²SCAN+rVV10 relaxation of a free sheet in VASP, on 5×5 k-points (12 atoms): 1,232 s on 16 vCPUs (AMD EPYC).", "r²SCAN and HSE06 bands of a free sheet in VASP, on 6×6 k-points (12 atoms): 206 s on 60 vCPUs (Intel Xeon).", "r²SCAN bands of a free sheet with spin–orbit coupling in VASP, on 6×6 k-points (12 atoms): 203 s on 60 vCPUs (Intel Xeon).", "r²SCAN+rVV10 search for the stack's spacing in VASP, on 2×2 k-points (141 atoms): 9,372 s on 60 vCPUs (Intel Xeon).", "r²SCAN+rVV10 relaxation of the stack in VASP, on 2×2 k-points (141 atoms): 12,174 s on 60 vCPUs (Intel Xeon).", "r²SCAN+rVV10 energy and dipole of the stack in VASP, on 2×2 k-points (141 atoms): 2,777 s on 60 vCPUs (AMD EPYC).", "r²SCAN+rVV10 energy and dipole of the stack's lower sheet in VASP, on 2×2 k-points (57 atoms): 2,734 s on 60 vCPUs (Intel Xeon).", "r²SCAN+rVV10 energy and dipole of the stack's upper sheet in VASP, on 2×2 k-points (84 atoms): 3,973 s on 60 vCPUs (AMD EPYC)."]}